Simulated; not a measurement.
{"material": "amorphous Zr₅₃B₂₅Nb₂₂", "nominal_atomic_percent": {"B": 25.0, "Nb": 22.0, "Zr": 53.0}, "how_its_cells_were_made": "The learned potential PET-MAD-S 1.6 cooled 6 melts of about 100 atoms (starting temperature 4000 to 4200 K) at 110 to 120 K/ps, with its pressure corrected to DFT's, to 45% of their starting temperature, and then to 300 K in a few ps. VASP, in r²SCAN at one k-point, without spin, then relaxed each glass's atoms and volume at 0 K. So fast a quench leaves more disorder than a real glass has, and the composition may really crystallise or unmix.", "cell": "Number 4 of 6. One cell's values scatter about the glass's.", "atoms_in_the_cell": {"B": 26, "Nb": 22, "Zr": 54}, "structure": {"method": "A learned potential's quench, relaxed in r²SCAN by VASP.", "cubic_cell_side_angstrom": 12.233, "positions_angstrom": {"B": [[2.46, 6.46, 11.34], [6.1, 1.12, 6.35], [5.76, 4.17, 6.65], [4.78, 8.98, 0.14], [11.11, 8.93, 0.54], [1.37, 5.39, 10.71], [11.37, 4.6, 7.16], [6.66, 9.2, 3.66], [3.13, 5.05, 2.6], [8.39, 7.96, 6.24], [5.6, 3.21, 2.69], [5.85, 10.19, 0.57], [7.93, 11.1, 10.24], [9.03, 2.74, 3.36], [9.44, 7.59, 7.59], [2.2, 7.99, 3.11], [4.85, 1.31, 5.11], [11.02, 0.14, 2.36], [10.45, 8.82, 8.5], [7.99, 5.96, 1.68], [2.03, 9.21, 1.86], [1.29, 3.67, 10.85], [6.0, 7.59, 3.83], [1.97, 6.29, 2.93], [2.2, 10.84, 2.34], [4.38, 1.55, 0.59]], "Nb": [[9.38, 0.46, 9.47], [3.9, 8.95, 8.43], [7.65, 2.73, 7.5], [2.08, 6.9, 8.99], [0.96, 0.57, 2.56], [9.99, 5.08, 0.02], [5.57, 1.01, 2.42], [4.38, 6.13, 7.21], [5.94, 5.38, 2.72], [8.59, 10.25, 4.85], [3.89, 6.75, 4.32], [2.75, 11.72, 9.79], [10.73, 11.2, 7.84], [8.72, 0.58, 2.97], [7.63, 10.37, 1.98], [11.9, 4.77, 9.54], [6.41, 7.93, 1.54], [0.99, 6.99, 5.05], [12.2, 12.19, 10.03], [11.72, 6.84, 7.88], [6.99, 7.22, 8.24], [9.26, 7.66, 0.73]], "Zr": [[1.55, 4.58, 6.91], [6.92, 2.74, 4.64], [8.64, 0.48, 6.34], [1.23, 4.78, 0.78], [3.06, 2.49, 2.56], [4.77, 7.14, 10.51], [7.32, 8.96, 11.19], [4.76, 1.74, 10.47], [9.74, 5.0, 3.02], [1.69, 1.94, 5.44], [9.21, 4.85, 8.14], [6.89, 0.11, 12.07], [5.92, 8.75, 5.94], [10.36, 6.22, 5.54], [3.22, 11.96, 4.26], [1.1, 11.73, 6.93], [8.2, 9.76, 8.09], [12.17, 7.48, 2.23], [0.86, 9.9, 3.97], [7.73, 3.17, 1.39], [4.34, 2.44, 7.34], [12.22, 7.33, 11.33], [6.63, 0.37, 8.68], [10.87, 9.08, 6.05], [10.39, 10.06, 2.58], [10.17, 9.99, 10.74], [4.6, 4.02, 0.52], [3.73, 11.5, 0.63], [5.23, 10.47, 10.29], [11.2, 0.12, 4.84], [4.09, 4.02, 4.82], [10.2, 3.14, 5.39], [9.97, 0.3, 0.26], [8.46, 7.66, 3.67], [6.22, 4.58, 8.96], [4.19, 11.62, 7.08], [0.47, 10.65, 0.52], [6.29, 11.58, 4.65], [11.05, 2.6, 2.08], [2.57, 9.05, 11.22], [11.39, 2.57, 11.05], [1.96, 1.73, 12.03], [3.43, 7.07, 1.18], [6.97, 5.8, 5.56], [1.74, 2.02, 8.98], [0.67, 9.47, 8.91], [4.32, 9.48, 2.96], [7.11, 5.64, 11.7], [2.63, 8.79, 6.21], [8.41, 2.93, 10.53], [9.38, 7.06, 9.99], [0.87, 4.37, 3.87], [3.35, 4.39, 9.96], [11.25, 2.15, 7.8]]}}, "density": {"method": "The volume that VASP's r²SCAN gave after the learned potential's quench.", "known_error": "Against 31 measured amorphous metals it was 3% high on average, and its root-mean-square error in a change was 9%.", "g_per_cm3": 6.58}, "resistivity": {"method": "Calculated by the Kubo–Greenwood formula, in r²SCAN without spin, by our plane-wave PAW DFT code, at 500 eV on a shifted 3×3×3 mesh. The formula's delta function is broadened to a half-width of 0.1 eV at 1/e of its height. The conductivity is averaged over the axes. The structure is VASP's relaxed one, with no thermal motion, so the temperature enters only by the Fermi function. Spin–orbit coupling, localisation beyond the cell, and a real sample's impurities, voids and surfaces are left out.", "known_error": "It narrowly missed our bar on 93 measured amorphous metals with under 40% of Mn, Fe and Co. It was about 10% low on average, and the root-mean-square error of the logarithm was 26% (32% among films), against 53% for one constant. By a split made afterwards, the 71 that are based on transition metals give 21% against 28%, with 83% of clearly different pairs in the right order, where our bar is 85%. All ten that measure over 300 µΩ cm came out at 0.4 to 0.7 of that. Only one of the 93 held nitrogen, and none was a boride or phosphide of an early transition metal.", "cautions": ["Some of these results are doubtful; see the notes after them."], "at_300_k_microohm_cm": 168.0, "at_other_broadenings_microohm_cm": {"0.05 eV": 175.0, "0.2 eV": 163.0, "0.4 eV": 158.0}, "notes_on_the_results": {"cautions": ["In this cell, the program found no broadening at which the conductivity is level at 300 K.", "Among the checked alloys that were calculated at 100 to 200 µΩ cm, one constant did as well as this method (22%), so a small difference from another such alloy may not be real."]}}, "density_of_states": {"method": "Our sums over the same levels, in r²SCAN without spin, by our plane-wave PAW DFT code, each broadened by exp(−x²/s²) with s = 0.15 eV, and counting both spins.", "known_error": "It wasn't checked against measurements. A measured Sommerfeld coefficient is larger than the bare one, by the electrons' coupling to vibrations and spins.", "at_the_fermi_level_per_ev_and_atom": 0.81}, "run_times": ["r²SCAN ground state and Kubo–Greenwood sums in our DFT code (102 atoms): 239 s on 16 vCPUs (AMD EPYC)."]}